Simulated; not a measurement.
{"material": "amorphous InGaZnO₄", "defect": "B in place of Ga", "method": "These results are calculated by density functional theory, in the hybrid HSE06 unless a key names another functional. The film is modelled by 6 periodic cells, with no surface, which were chosen from 8 for a low energy and a wide gap. First the learned potential PET-MAD-S 1.6 quenched them from the melt at about 60 K/ps, with springs to keep hot anions from pairing. r²SCAN then aged each by keeping whichever of over 100 local disturbances lowered it, and r²SCAN+rVV10 relaxed it to zero stress. Plain r²SCAN then relaxed its atoms once more. Each site is a random Ga atom of a cell. The film only relaxes about the defect, and isn't melted or annealed with it, so an impurity that was there during growth may be bonded otherwise. Our plane-wave PAW DFT code relaxed each charge at fixed volume and spin, first in r²SCAN (500 eV) from distorted starts and from the neighbouring charges' structures, and then in HSE06 (450 eV) from the best of those, at the k-point (¼, ¼, ¼), with Γ too for the band edges. Spin–orbit coupling and zero-point motion are left out. Charged cells have Kumagai and Oba's correction, and vertical levels that of Gake et al., both in our own code, with the film's dielectric constants from perturbation theory in r²SCAN, at Γ in one to three of its cells.", "known_error": "In our tests, mostly on vacancies, H and main-group guests in oxides and nitrides, a site's thermodynamic level in HSE06 moved by 0.05 eV in VASP at the same structures (root mean square), by 0.2 in a cell four times as large, and by 0.2 with 60% more starts, which moved a mean of six sites by 0.1. Most hardly moved, and a few by 1 eV or more. Those starts moved HSE06's vertical levels by 0.4 eV, and formation energies in both HSE06 and r²SCAN by 0.2, apart from two sites in Si₃N₄. Where we compared them, HSE06's gaps of such cells lay from about 1.5 eV under measured ones (SiO₂ and AlN) to about 1 over (Nb₂O₅), so whether a level near an edge is in a real film's gap isn't settled.", "check_against_measurements": "In HSE06, eleven vertical levels in amorphous oxides were 0.9 eV from measured absorption, photoemission and detrapping energies (root mean square), which misses our bar of 0.6, though an absorption also has the attraction that these leave out. The error in a change was 1.2 eV, against 2.1 for predicting none. HSE06's thermodynamic levels in two silicate glasses failed against redox potentials in melts: under 80% of pairs were in order, and changes were worse than predicting none. A melt compensates each charge and these cells don't, and the errors follow the defect's charge, by about 1 eV for each unit.", "definitions": "A level is the Fermi level at which two relaxed charges are equal in energy, whatever barrier lies between them. A vertical level keeps the atoms of its first charge, and has no attraction between electron and hole. Each method's edges are its own highest filled and lowest empty levels of the same cell with nothing added. They can be tail states, and they and the film's own traps can lie on the miscoordinated atoms that a fast quench leaves. U is the level at which a charge gains an electron less that at which it loses one. It is given only at sites where every carrier is on or beside the defect, and the spin on the B changes in both steps with no bond between anions made or broken, so its mean needn't be the difference of the mean levels. A carrier counts as spread if under about half of it lies in a sphere of 15 atoms' volume. So small a cell can't hold a shallow, hydrogen-like state. A state with no unpaired electron is spin-restricted. Each method has its own state of each charge, which is the lowest that it found, except that one with a spread carrier has to be 0.7 eV lower to count, and one with a carrier trapped elsewhere 0.5 eV. Charges that weren't tried can be lower, as the film itself can trap further carriers. A bond is any contact within 0.45 Å of the covalent radii's sum that no third atom bridges at over 80°. Formation energies have the Fermi level at the method's own valence edge, and exchange atoms with α-rhombohedral B and α-Ga. They leave out what the glass itself gained, where undoing the defect shows a gain. If the B held all the change, its formal valence would be the charge plus 3. An atom's spin or share is that in its Voronoi cell.", "charges_tried": ["+1", "0", "−1"], "site": "5 of 6", "place_angstrom": [7.53, 7.0, 7.79], "bonds_of_the_Ga_that_was_there_in_r2scan": "O at 1.80, O at 1.82, O at 1.84, O at 1.89 Å", "the_host_cells_atoms_by_number_of_bonds_in_r2scan": {"Ga": {"4": 8, "5": 6, "6": 1}, "In": {"5": 9, "6": 6}, "O": {"3": 26, "4": 33, "5": 1}, "Zn": {"4": 9, "5": 6}}, "structure_before_relaxing_made_from_the_r2scan_host": {"lattice_angstrom": [[10.6, -0.059, 0.395], [-0.066, 11.175, 0.141], [0.393, 0.138, 10.858]], "positions_angstrom": {"Ga1": [1.38, 1.58, 4.5], "Ga2": [9.62, 3.79, 11.62], "Ga3": [6.83, 8.03, 1.94], "Ga4": [9.24, 5.79, 5.77], "Ga5": [1.79, 3.6, 10.09], "Ga6": [7.7, 9.01, 9.91], "Ga7": [8.9, 9.95, 2.84], "Ga8": [10.63, 9.94, 10.48], "Ga9": [6.16, 10.02, 4.34], "Ga10": [10.18, 0.3, 7.82], "Ga11": [4.55, 5.73, 8.02], "Ga12": [0.6, 0.94, 1.08], "Ga13": [3.79, 7.86, 2.95], "Ga14": [2.96, 10.73, 3.1], "In15": [4.74, 8.88, 8.29], "In16": [4.04, 1.18, 6.01], "In17": [5.61, 6.95, 5.17], "In18": [6.97, 5.19, 2.85], "In19": [2.23, 6.42, 6.03], "In20": [8.05, 1.34, 9.71], "In21": [6.56, 4.03, 5.97], "In22": [4.73, 2.64, 8.94], "In23": [10.04, 5.07, 8.82], "In24": [2.7, 0.05, 8.93], "In25": [8.59, 1.82, 3.44], "In26": [10.65, 8.45, 7.77], "In27": [0.81, 7.82, 3.64], "In28": [9.82, 7.12, 0.9], "In29": [0.23, 4.5, 3.02], "O30": [0.6, 2.84, 11.37], "O31": [8.21, 6.08, 9.19], "O32": [2.21, 4.14, 2.46], "O33": [0.51, 6.43, 2.05], "O34": [2.48, 11.25, 4.87], "O35": [0.88, 3.6, 8.49], "O36": [1.32, 8.24, 10.39], "O37": [10.33, 5.34, 10.89], "O38": [8.12, 6.76, 2.06], "O39": [5.58, 7.15, 3.04], "O40": [2.74, 2.77, 5.14], "O41": [0.54, 1.57, 6.31], "O42": [2.83, 6.67, 3.99], "O43": [5.39, 4.55, 9.18], "O44": [3.86, 10.44, 7.25], "O45": [8.47, 1.33, 7.61], "O46": [1.84, 1.09, 2.49], "O47": [6.68, 8.7, 5.5], "O48": [3.15, 2.37, 10.46], "O49": [8.86, 3.96, 2.55], "O50": [7.97, 11.05, 4.67], "O51": [1.2, -0.35, -0.07], "O52": [6.78, 8.56, 8.34], "O53": [3.13, 1.77, 7.86], "O54": [9.65, 8.81, 4.06], "O55": [5.58, 0.54, 4.77], "O56": [8.51, 3.34, 10.25], "O57": [6.19, 5.92, 7.02], "O58": [2.16, 9.14, 2.52], "O59": [5.65, 2.38, 6.96], "O60": [4.06, 10.01, 10.06], "O61": [4.07, 7.58, 6.56], "O62": [4.29, 9.35, 4.07], "O63": [10.51, 2.56, 4.36], "O64": [3.48, 7.29, 1.2], "O65": [7.12, 10.67, 10.28], "O66": [7.86, 2.65, 5.19], "O67": [10.95, 5.73, 5.14], "O68": [5.98, 4.92, 0.96], "O69": [9.68, 0.44, 2.34], "O70": [9.35, 9.18, 1.2], "O71": [4.34, 11.2, 1.99], "O72": [1.4, 8.38, 5.66], "O73": [4.21, 7.08, 9.25], "O74": [0.95, 6.62, 7.83], "O75": [9.0, 7.33, 6.73], "O76": [7.11, 1.85, 1.99], "O77": [5.32, 4.84, 4.45], "O78": [6.61, 8.07, 11.09], "O79": [1.01, 10.21, 8.31], "O80": [9.51, 10.02, 7.08], "O81": [9.87, 11.61, 9.85], "O82": [7.02, 9.69, 2.68], "O83": [9.47, 8.56, 9.65], "O84": [2.6, 5.19, 10.42], "O85": [4.55, 2.83, 2.53], "O86": [6.02, 1.85, 10.33], "O87": [9.13, 4.42, 7.02], "O88": [7.72, 5.6, 4.8], "O89": [3.25, 4.88, 7.04], "Zn90": [2.38, 8.95, 0.52], "Zn91": [7.26, 0.97, 6.08], "Zn92": [7.14, 4.77, 10.0], "Zn93": [3.66, 4.05, 3.83], "Zn94": [3.07, 9.4, 5.75], "Zn95": [8.57, 9.28, 5.63], "Zn96": [1.99, 3.18, 6.99], "Zn97": [5.28, 6.62, 10.97], "Zn98": [5.12, -0.26, 0.12], "Zn99": [5.55, 1.21, 2.92], "Zn100": [2.28, 5.76, 1.36], "Zn101": [5.82, 2.95, 1.01], "Zn102": [2.97, 2.49, 1.53], "Zn103": [9.54, 2.65, 6.36], "Zn104": [2.14, 6.77, 9.43], "B105": [7.53, 7.0, 7.79]}}, "gap_in_hse06_ev": 2.5, "gap_in_r2scan_ev": 1.34, "levels": [{"charges": "+1/0", "above_valence_edge_in_hse06_ev": 0.71, "below_conduction_edge_in_hse06_ev": 1.79, "above_valence_edge_in_r2scan_ev": -0.1, "notes_on_hse06": ["Here a carrier lies mainly on the film's atoms beyond the defect's first neighbours at charge +1, in a trap that the film has anyway or that the defect made."]}, {"charges": "0/−1", "above_valence_edge_in_hse06_ev": null, "below_conduction_edge_in_hse06_ev": null, "notes_on_hse06": ["Here there is no value, as a carrier is spread over the cell at charge −1."]}], "states_in_hse06": [{"charge": "+1", "unpaired_electrons": 1, "carriers": "some trapped elsewhere in the film", "lowest_of_the_charges_tried_at_fermi_levels": "below 0.71 eV", "formation_energy_in_r2scan_ev": -1.34, "correction_included_in_hse06_ev": 0.02, "bonds_of_the_added_B": "O at 1.42, O at 1.48, O at 1.51, O at 1.57 Å", "atoms_with_most_spin": [{"atom": "O50", "spin": 0.9, "from_the_added_atom_angstrom": 5.3, "bonds": "Zn at 2.07, Zn at 2.27, In at 2.39 Å"}], "other_minima": [{"uncorrected_energy_over_this_in_hse06_ev": 0.34, "unpaired_electrons": 1}, {"uncorrected_energy_over_this_in_hse06_ev": 0.89, "unpaired_electrons": 1, "carriers": "on or beside the defect"}], "unpaired_electrons_tried_in_either_method": [1], "starts": {"HSE06": 4, "r²SCAN": 12}, "largest_force_ev_per_angstrom": 0.011, "relaxed_positions_of_atoms_that_moved_over_0.15_angstrom": {"Ga6": [7.68, 8.89, 9.79], "Ga9": [5.89, 9.89, 4.31], "In15": [4.86, 8.8, 8.22], "In17": [5.79, 6.9, 5.24], "In25": [8.67, 1.96, 3.41], "O31": [8.09, 6.11, 8.95], "O37": [10.16, 5.37, 10.83], "O47": [6.56, 8.8, 5.58], "O50": [8.17, 11.19, 4.86], "O52": [6.84, 8.07, 8.33], "O55": [5.73, 0.48, 4.72], "O57": [6.45, 5.98, 7.12], "O61": [4.19, 7.37, 6.62], "O62": [4.14, 9.29, 4.11], "O65": [6.97, 10.57, 9.87], "O67": [10.83, 5.83, 5.17], "O71": [4.43, 11.01, 1.99], "O75": [8.65, 7.24, 6.94], "O82": [7.07, 9.73, 2.83], "Zn91": [7.23, 1.09, 6.18], "Zn94": [2.9, 9.5, 5.75], "Zn95": [8.45, 9.12, 5.75], "B105": [7.53, 6.85, 7.87]}}, {"charge": "0", "unpaired_electrons": 0, "lowest_of_the_charges_tried_at_fermi_levels": "above 0.71 eV", "formation_energy_in_r2scan_ev": -1.44, "bonds_of_the_added_B": "O at 1.43, O at 1.48, O at 1.49, O at 1.58 Å", "unpaired_electrons_tried_in_either_method": [0], "starts": {"HSE06": 1, "r²SCAN": 7}, "largest_force_ev_per_angstrom": 0.02, "relaxed_positions_of_atoms_that_moved_over_0.15_angstrom": {"Ga6": [7.68, 8.87, 9.79], "In15": [4.88, 8.81, 8.23], "In17": [5.86, 6.94, 5.24], "In24": [2.71, -0.08, 8.87], "O31": [8.09, 6.1, 8.97], "O37": [10.17, 5.36, 10.85], "O47": [6.62, 8.83, 5.56], "O52": [6.85, 8.07, 8.32], "O57": [6.46, 5.98, 7.11], "O61": [4.22, 7.39, 6.6], "O65": [6.97, 10.55, 9.87], "O75": [8.68, 7.22, 6.96], "O80": [9.41, 9.93, 7.18], "B105": [7.55, 6.84, 7.87]}}, {"charge": "−1", "unpaired_electrons": 1, "carriers": "some spread over the cell", "bonds_of_the_added_B": "O at 1.43, O at 1.48, O at 1.50, O at 1.56 Å", "atoms_with_most_spin": [{"atom": "In18", "spin": 0.03, "from_the_added_atom_angstrom": 5.3, "bonds": "O at 2.10, O at 2.13, O at 2.16, O at 2.26, O at 2.40, O at 2.43 Å"}], "other_minima": [{"uncorrected_energy_over_this_in_hse06_ev": 0.08, "unpaired_electrons": 1}], "unpaired_electrons_tried_in_either_method": [1], "starts": {"HSE06": 3, "r²SCAN": 11}, "largest_force_ev_per_angstrom": 0.03, "relaxed_positions_of_atoms_that_moved_over_0.15_angstrom": {"Ga6": [7.69, 8.87, 9.79], "In15": [4.89, 8.81, 8.23], "In17": [5.85, 6.94, 5.23], "O31": [8.1, 6.12, 8.96], "O37": [10.15, 5.36, 10.85], "O47": [6.61, 8.83, 5.55], "O52": [6.86, 8.09, 8.31], "O57": [6.47, 6.0, 7.12], "O61": [4.21, 7.39, 6.6], "O65": [6.97, 10.55, 9.88], "O75": [8.68, 7.23, 6.96], "O84": [2.47, 5.24, 10.48], "B105": [7.55, 6.85, 7.86]}}]}